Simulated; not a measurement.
{"formula": "KCuSeBr6", "space_group": "C2", "property": "Bader charges", "method": {"name": "r²SCAN+rVV10, with Bader's analysis of the density", "program": "our DFT code", "known_error": "In our tests on over 100 crystals, our DFT code's and VASP's mean charges of an element differed by 0.01 e in the median, and by about 0.3 e at most, in perchlorates, where our DFT code's match a calculation with all the electrons."}, "notes": ["Sites are numbered by element in the order of the structure's list, and are given only where an element's atoms differ by 0.05 e or more.", "A Bader charge is not an oxidation state: in a salt it's usually smaller, and in an alloy it also counts how the atoms share the space.", "Our own script averages the atoms' charges, and gives any maximum of the density on a bond between two like atoms of a non-metal or metalloid to those atoms.", "The remaining notes are on the crystal's structure and ground state.", "r²SCAN binds monovalent Cu in halides too weakly against divalent Cu and the metal, by 0.3 to 0.5 eV for each Cu atom in our tests against measurement. So it makes the real CuCl, CuBr and CuI unstable, and halides with less Cu too stable.", "r²SCAN+rVV10 puts Cu's and Ag's filled d levels too high, so such a compound's gap is typically 1 to 2 eV too narrow, and can close."], "values": {"mean_charges_e": {"K": 0.86, "Cu": 0.64, "Se": 0.83, "Br": -0.39}, "charges_of_unlike_sites_e": {"Br1": -0.42, "Br2": -0.35, "Br3": -0.39}, "mean_basin_volumes_Å3": {"K": 22.5, "Cu": 14.0, "Se": 16.8, "Br": 37.2}}, "structure": {"cell": {"a": 6.513, "b": 12.775, "c": 6.783, "beta": 98.48}, "sites": [["K", "2a", 0, 0, 0], ["Cu", "2b", 0, 0.4007, 0.5], ["Se", "2b", 0, 0.6921, 0.5], ["Br", "4c", 0.1548, 0.5329, 0.3038], ["Br", "4c", 0.2059, 0.8224, 0.3073], ["Br", "4c", 0.202, 0.2085, 0.2117]], "relaxed_in": "r²SCAN+rVV10", "starting_structure": "a calculated one from the Alexandria database"}, "ground_state": {"method": "r²SCAN+rVV10", "program": "our DFT code", "energy_above_hull_meV_per_atom": 109, "magnetic_order": "none"}, "run_times": {"this_property": ["Our DFT code, r²SCAN+rVV10 single point with Bader charges (9 atoms, 144 k-points): 27 s on 4 vCPUs (AMD EPYC)."]}}